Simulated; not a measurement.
{"step": "CoH(PF3)4* → Co(PF3)4* + H*", "covered_by": "N(CH3)2*, 4 in the cell, or 2.6 a nm²", "face": "CoSi(100)", "about": "Part of a network of reactions for the thermal atomic layer deposition of CoSi on itself. The slab was cut from the crystal at rev-vdW-DF2's lattice (a = 4.419 Å), and is 7.5 Å thick, with its lowest 50% of atoms held and Co and Si outermost. In rev-vdW-DF2 it had the lowest surface energy, by only 1 to 3%, of 29 endings of 6 low-index faces that aren't polar, each in its smallest cell, at chemical potentials midway between those of the film's equilibria with its two neighbouring solids. In rev-vdW-DF2's tests of this slab with Cl, CO and an adatom, a finer k-mesh than the energies' moved an energy of adsorption by up to 0.008 eV (0.5%), a wider cell (where the site was the same) by 0.005 eV (0.3%), and more held layers by 0.01 eV (0.7%), where the percentages are of those energies' mean size. The clean slab has no moment in rev-vdW-DF2, but r²SCAN+rVV10 has a magnetic state that is 20 meV an atom lower, which isn't used.", "method": "Plane-wave PAW DFT in our DFT code. rev-vdW-DF2 made the structures and vibrations, from starts that learned potentials proposed, and r²SCAN+rVV10, optB88-vdW and RPBE are single points on those structures. optB88-vdW is close kin to rev-vdW-DF2, so their agreement shows little. RPBE has no dispersion, so it binds large fragments too weakly, to the slab and to each other. A star marks what is adsorbed. Energies are electronic, with no zero-point energy unless they say so. PET-MAD ran with D3 dispersion. The slab is Co64Si64, with its lowest 64 atoms held, in a cell of 1.56 nm² by 27.5 Å, with a dipole correction. Its k-mesh is 2×2 shifted for structures and 2×2 shifted for energies, which are extrapolated from a Gaussian smearing of 0.2 eV. Each energy had a search for lower electronic states. rev-vdW-DF2's also tested for a magnet, and the other methods have spin only where it found one. In a bond or a structure the slab's atoms are marked (s) and the layer's (l), and z is from the slab's highest atom under the layer alone. Atoms count as bonded within 1.22 times the sum of their covalent radii plus 0.1 Å, and hollows of different stacking aren't told apart. Wavenumbers are with the slab held still, so by the reduced mass the stretch of a bond to one of its atoms is too low, by up to about half where that atom is much the lighter. The layer is held still too, so the stretch of a heavy atom's bond to one of its light atoms can be several times too low. The layer's copies are spectators, and whatever the equation names is added to them. Every structure has that same count, which stay whole on the slab but are arranged anew, and its energy is taken against the layer alone, as its own search arranged it, which needn't be the lowest way. What is added can squeeze the spectators into the rest of a small cell, which can cost more than on a wide face at this coverage. Only a metal atom that is added, bare or in a complex, may bond to spectators, and not if one of its ligands is their like. Any other bond to one counts as another species, and so as another step. Whether such a layer would form, or last at a process's temperature, isn't tested here. Each reactant and product is at its lowest found, in a cell of its own with the whole layer. But CoH(PF3)4* was sought by landing the free molecule, so a lower form may lie behind a barrier. A path may pass through such a form, and the values still count from the given one.", "the_layer_alone_in_rev-vdW-DF2": {"copies_by_their_bonds": {"N to 1 Co and 1 Si": 4}}, "search": "The learned potential PET-MAD began 18 scans and 40 guesses with the bonds half made, tried tops in 64 further arrangements of the spectators, and refined the lowest. DFT tried 2 of its lowest paths, and a lower one may exist. Moves between sites, of the spectators too, are taken to be faster than the step.", "known_errors": ["Against 15 barriers of small molecules on Ru, Rh, Ir and NiAl, derived from measurements (three are those of functionals that match molecular beams, one of them RPBE), the mean absolute error was 0.41 eV (46% of the mean size) in rev-vdW-DF2, 0.50 (55%) in r²SCAN+rVV10, 0.35 (39%) in optB88-vdW and 0.16 (18%) in RPBE. On average rev-vdW-DF2 put the 7 from the gas 0.56 eV (77%) too low, the 5 splittings on the surface 0.29 eV (31%) too low and the 3 recombinations 0.28 eV (22%) too high. In rev-vdW-DF2, 29 differences between them of over 0.2 eV (0.87 on average) were 58% off, and 86% had the right sign. So rev-vdW-DF2 missed our pass mark (0.2 eV and 25%, with differences under 50% off and 85% right in sign). RPBE met it. Trends between faces are barely tested. No measured case had a halogen, a precursor or a large ligand, or was on Mo or a silicide.", "In all 26 whole reactions that were checked against tabulated enthalpies (of metal halides, carbonyls and RuO₄), all four methods put the way from the gaseous precursor to the film too far uphill, by a mean 1.6 to 1.9 eV a molecule (47% to 57% of the mean size). Their spread doesn't show this error, and how it's shared among the steps is unknown.", "That check is of clean faces. Among spectators only two values were checked, water's binding among O on Ru and CO's barrier to burning among O on Rh (with 0.44 of a layer, against the measured 0.5), and the mean absolute error was 0.18 eV (20% of the mean size) in rev-vdW-DF2, 0.33 (37%) in r²SCAN+rVV10, 0.18 (21%) in optB88-vdW and 0.27 (30%) in RPBE. These are too few for a pass.", "A lower arrangement may exist. A fragment that is no step's reactant has seldom had such a start.", "Of 161 random states and tops on covered faces, a search twice as long from another seed found one lower by over 0.1 eV for 29 (18%), by 1.12 eV at most, and only a higher one for 25. It found one for 1 of the 2 that had none.", "In 14 random cases with no spin in the narrower cells, VASP's r²SCAN+rVV10 gave the saddles' heights over their two ends within 0.008 eV of this program's on average (1.0% of their mean size), and 0.04 eV at worst."], "outcome": "The top is a saddle that was converged on DFT's forces, with a negative curvature along its mode. DFT relaxations from its two sides gave the structures before and after it. Those could stop at 0.05 eV/Å, so either may be a shelf and no true minimum.", "top_above_the_reactants_eV": {"covered": {"rev-vdW-DF2": 0.38, "r²SCAN+rVV10": 0.42, "optB88-vdW": 0.29, "RPBE": 1.42, "range": "1.13 eV, 180% of their mean size (0.13 eV without RPBE)"}, "clean": {"rev-vdW-DF2": 0.28, "r²SCAN+rVV10": 0.32, "optB88-vdW": 0.26, "RPBE": 0.27}}, "top_above_the_free_molecule_eV": {"covered": {"rev-vdW-DF2": -0.12, "r²SCAN+rVV10": -0.21, "optB88-vdW": -0.47, "RPBE": 1.72, "range": "2.19 eV, 348% of their mean size (0.35 eV without RPBE)", "signs": "differ, but only by RPBE's"}, "clean": {"rev-vdW-DF2": -0.44, "r²SCAN+rVV10": -0.51, "optB88-vdW": -0.69, "RPBE": 0.86}}, "rise_of_the_top_from_the_clean_face_eV": {"rev-vdW-DF2": 0.32, "r²SCAN+rVV10": 0.31, "optB88-vdW": 0.22, "RPBE": 0.87, "range": "0.65 eV, 151% of their mean size (0.10 eV without RPBE)", "signs": "agree"}, "rates": {"about": "By transition-state theory, at kT/h over the highest in free energy of the top and the two sides, with no tunnelling, diffusion or count of equivalent paths. Where two fragments meet, a constant is per site, and is to be multiplied by both coverages. The adsorbate's atoms vibrate harmonically on a rigid slab, with imaginary modes and those under 50 cm⁻¹ raised to that, which understates the entropy of what is loosely bound. They leave out the layer's own vibrations and the entropy of its arrangements. The products apart have no energy here, so no rise to them is counted.", "°C": [200, 300, 400], "forward": {"rev-vdW-DF2_zero_point_change_to_the_top_eV": -0.15, "rev-vdW-DF2_prefactor_over_the_top_at_300_°C_per_s": "3.4e+12", "log10_rate_constant_per_s": {"rev-vdW-DF2": [9.9, 10.5, 10.8], "r²SCAN+rVV10": [9.5, 10.1, 10.6], "optB88-vdW": [10.9, 11.3, 11.6], "RPBE": [-1.1, 1.3, 3.1], "range": [12.0, 10.0, 8.5], "range_without_RPBE": [1.4, 1.2, 1.0]}}, "from_the_gas": {"about": "Of an ideal gas that is trapped at every collision, and then either leaves or takes this step, on 15 sites a nm². It assumes a free way to where the path begins, which may be a ready hole in the layer, so the real chance may be orders of magnitude lower.", "collisions_per_site_and_s_at_10_Pa": [4000.0, 3600.0, 3300.0], "log10_chance_per_collision_if_the_way_in_is_free": {"rev-vdW-DF2": [-3.1, -3.3, -3.4], "r²SCAN+rVV10": [-2.2, -2.6, -2.8], "optB88-vdW": [-0.1, -0.4, -0.8], "RPBE": [-22.7, -19.5, -17.2], "range": [22.6, 19.1, 16.4], "range_without_RPBE": [3.0, 2.9, 2.6]}}}, "in_rev-vdW-DF2": {"apart": {"CoH(PF3)4*": "it lies clear of the slab"}, "along_the_path": {"before": {"eV_against_the_top_on_the_structures_mesh": -0.25, "parting_Co1–H18_Å": 1.51, "bonded": "it lies clear of the slab"}, "top": {"eV_against_the_top_on_the_structures_mesh": 0.0, "parting_Co1–H18_Å": 1.82, "bonded": "no bond to the slab"}, "after": {"eV_against_the_top_on_the_structures_mesh": -0.45, "parting_Co1–H18_Å": 3.35, "bonded": "H to 1 Co"}}, "at_the_top": {"bonds_to_the_slab_Å": "none, and the nearest contact is 2.02 Å", "own_bonds_Å": {"Co1–P3": 2.05, "F2–P3": 1.6, "P3–F4": 1.58, "P3–F5": 1.59, "Co1–P7": 2.07, "F6–P7": 1.59, "P7–F8": 1.59, "P7–F9": 1.6, "Co1–P11": 2.1, "F10–P11": 1.58, "P11–F12": 1.58, "P11–F13": 1.58, "Co1–P15": 2.08, "F14–P15": 1.59, "P15–F16": 1.59, "P15–F17": 1.59, "Co1–H18": 1.82}, "bader_charge_e": -0.52, "bader_charges_e": {"Co1": 0.03, "F2": -0.8, "P3": 2.32, "F4": -0.82, "F5": -0.81, "F6": -0.82, "P7": 2.29, "F8": -0.82, "F9": -0.8, "F10": -0.79, "P11": 2.38, "F12": -0.79, "F13": -0.79, "F14": -0.82, "P15": 2.28, "F16": -0.8, "F17": -0.8}, "work_function_eV": {"the_layer_alone": 3.68, "with_it": 4.33}, "wavenumbers_cm-1": "541i 22 26 27 34 40 41 47 54 60 62 65 72 89 95 97 168 175 179 205 207 213 216 222 228 312 335 336 340 344 350 356 364 382 383 387 484 489 494 503 639 658 756 770 773 774 776 779 786 806 812 836 838 865", "to_the_nearest_spectators_Å": ["F4–H(l) 2.26", "F4–H(l) 2.39", "F5–H(l) 2.57"], "structure_Å": "Co1 0.00 0.00 3.70; F2 0.50 -2.86 4.94; P3 0.39 -2.01 3.59; F4 -0.62 -3.00 2.87; F5 1.73 -2.56 2.94; F6 2.86 0.94 2.55; P7 1.58 1.31 3.42; F8 1.40 2.80 2.89; F9 2.41 1.72 4.72; F10 -0.01 1.45 6.56; P11 0.10 0.08 5.79; F12 1.40 -0.47 6.52; F13 -0.96 -0.72 6.64; F14 -2.80 1.23 2.44; P15 -1.94 0.74 3.69; F16 -2.22 2.04 4.57; F17 -3.09 -0.15 4.34; H18 -0.08 -0.36 1.92; H(l) -0.44 -5.01 1.84; H(l) -3.00 -2.83 2.91; H(l) 3.87 -3.97 2.95"}}, "notes": ["The clean face's top is no saddle.", "In RPBE the reactant lies above the free molecule at this structure, so barriers and rates from that state mean little there."], "doubts": ["Some of these results are doubtful; see the notes after them."], "notes_on_the_results": {"doubts": ["On PET-MAD 15 of 56 starts of CoH(PF3)4* broke up, so it may split where it reaches the slab, as most of those starts put it in a ready hole in the layer. Its state is only the lowest that stayed whole."]}, "run_times": ["a search for a fragment's layers with the learned potential PET-MAD (218 atoms): 4,322 s on 16 vCPUs (AMD EPYC).", "anneals by molecular dynamics, and relaxations with a learned potential, and not DFT (164 atoms): 59 s on one shared H100.", "relaxations with a learned potential, and not DFT (164 atoms): 1 s on one shared H100.", "rev-vdW-DF2 relaxation of a slab in our DFT code, 4 runs (164 atoms): 173 to 251 s each on 16 vCPUs (Intel Xeon).", "rev-vdW-DF2 single point on a slab in our DFT code, with a search for lower electronic states, 4 runs (164 to 182 atoms): 137 to 3,822 s each on 16 vCPUs (AMD EPYC, Intel Xeon).", "a search for a fragment's poses with the learned potential PET-MAD (146 atoms): 1,573 s on 16 vCPUs (AMD EPYC).", "a search for a step's saddles with the learned potential PET-MAD, 2 runs (146 to 182 atoms): 2,904 to 3,005 s each on 16 vCPUs (Intel Xeon).", "a search for a fragment's poses among spectators with the learned potential PET-MAD (182 atoms): 1,096 s on 16 vCPUs (AMD EPYC).", "rev-vdW-DF2 search for a saddle and its ends in our DFT code, with the learned potential PET-MAD choosing the steps (182 atoms): 3,798 s on 16 vCPUs (Intel Xeon).", "r²SCAN+rVV10 single point on a slab in our DFT code, with a search for lower electronic states, 2 runs (164 to 182 atoms): 247 to 267 s each on 16 vCPUs (AMD EPYC).", "optB88-vdW single point on a slab in our DFT code, with a search for lower electronic states, 2 runs (164 to 182 atoms): 64 to 182 s each on 16 vCPUs (AMD EPYC, Intel Xeon).", "RPBE single point on a slab in our DFT code, with a search for lower electronic states, 2 runs (164 to 182 atoms): 53 to 79 s each on 16 vCPUs (AMD EPYC, Intel Xeon).", "rev-vdW-DF2 force constants of an adsorbate by finite differences in our DFT code, 3 runs (182 atoms): 1,821 to 3,151 s each on 16 vCPUs (Intel Xeon)."]}